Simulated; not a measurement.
{"formula": "K2LiCoCl6", "space_group": "P-3m1", "property": "Bader charges", "method": {"name": "r²SCAN+U+rVV10 (U = 2.3 eV on Co), with Bader's analysis of the density", "program": "our DFT code", "known_error": "In our tests on over 100 crystals, our DFT code's and VASP's mean charges of an element differed by 0.01 e in the median, and by about 0.3 e at most, in perchlorates, where our DFT code's match a calculation with all the electrons."}, "notes": ["A Bader charge is not an oxidation state: in a salt it's usually smaller, and in an alloy it also counts how the atoms share the space.", "Our own script averages the atoms' charges, and gives any maximum of the density on a bond between two like atoms of a non-metal or metalloid to those atoms.", "The remaining notes are on the crystal's structure and ground state.", "In a compound of low-spin Fe, Co or Ni without moments, the gap in r²SCAN+U+rVV10 can be too wide as well as too narrow."], "values": {"mean_charges_e": {"K": 0.88, "Li": 0.9, "Co": 1.19, "Cl": -0.64}, "mean_basin_volumes_Å3": {"K": 21.7, "Li": 3.3, "Co": 8.6, "Cl": 28.8}}, "structure": {"cell": {"a": 6.694, "c": 5.875}, "sites": [["K", "2d", "1/3", "2/3", 0.2834], ["Li", "1a", 0, 0, 0], ["Co", "1b", 0, 0, 0.5], ["Cl", "6i", 0.1592, 0.8408, 0.7242]], "relaxed_in": "r²SCAN+U+rVV10 (U = 2.3 eV on Co)", "starting_structure": "a calculated one, made by putting other elements into a structure from the Materials Project or the Crystallography Open Database and relaxing it with the learned potential PET-OMat"}, "ground_state": {"method": "r²SCAN+U+rVV10", "program": "our DFT code", "energy_above_hull_meV_per_atom": 38, "magnetic_order": "none"}, "run_times": {"this_property": ["Our DFT code, r²SCAN+U+rVV10 single point with Bader charges (10 atoms, 180 k-points): 34 s on 4 vCPUs (Intel Xeon)."]}}